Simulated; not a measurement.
{"formula": "La2WO6", "space_group": "P2_12_12_1", "property": "point defect", "of": {"defect": "F on O's site", "site": ["O", "4a", 0.0286, 0.9433, 0.0704]}, "method": {"name": "HSE06 supercell at one k-point, with the atoms held where r²SCAN left them after a search in PBEsol, and corrected for its size", "program": "VASP 6.6.1, with our DFT code for the band gap and the permittivities, and pydefect 0.10.1 for the correction"}, "notes": ["Charges from +1 to −1 were calculated, in a supercell of 144 atoms whose images lie 12.8 Å apart. There, at one mean-value k-point, away from Γ, VASP relaxed twelve defect structures with PBEsol, and then, with r²SCAN, the best at each charge that the defect held. A relaxation stops, often at its first step in the second functional, once it is predicted to gain under 4 meV more in the first or 8 meV in the second, and that gain is counted. One that runs out of steps may have up to 50 meV left. The size correction (after Kumagai and Oba) uses a static permittivity of 28 to 48 by axis. Of three sites it is on the one that is lowest at a charge of +1, by 0.19 and 0.76 eV in PBEsol. Its other charges were started only there, and on another site its levels may differ. Of the twelve sites that O has, only three were calculated.", "Only the nearest neighbours are listed, so longer bonds may be left out.", "In such a compound of W, HSE06's gap may be too wide as well as too narrow, and the levels' depths err with it.", "The remaining notes are on the crystal's structure and ground state.", "In a wide-gap oxide of Ti, V, Nb, Ta, Mo or W, the gap in r²SCAN is typically 0 to 15% below the measured edge of absorption, by our tests."], "caution": "Some of these results are doubtful; see the notes after them.", "values": {"host_band_gap_eV": 4.75, "stable_charges": null, "transition_levels": [{"charges": "+1/0", "above_valence_band_eV": null, "below_conduction_band_eV": null}]}, "structure": {"cell": {"a": 7.517, "b": 10.39, "c": 12.809}, "sites": [["La", "4a", 0.02, 0.2229, 0.4131], ["La", "4a", 0.0676, 0.0844, 0.9154], ["La", "4a", 0.2367, 0.0476, 0.1739], ["La", "4a", 0.2387, 0.5544, 0.3657], ["W", "4a", 0.0353, 0.3778, 0.1308], ["W", "4a", 0.051, 0.7287, 0.819], ["O", "4a", 0.0011, 0.2928, 0.8162], ["O", "4a", 0.0227, 0.5576, 0.7701], ["O", "4a", 0.0256, 0.2033, 0.081], ["O", "4a", 0.0286, 0.9433, 0.0704], ["O", "4a", 0.0496, 0.5451, 0.2069], ["O", "4a", 0.0986, 0.9474, 0.4814], ["O", "4a", 0.1514, 0.2485, 0.6107], ["O", "4a", 0.1746, 0.6571, 0.9351], ["O", "4a", 0.1747, 0.3042, 0.2485], ["O", "4a", 0.1768, 0.8821, 0.8505], ["O", "4a", 0.1788, 0.8518, 0.2943], ["O", "4a", 0.2509, 0.5897, 0.5556]], "relaxed_in": "r²SCAN", "starting_structure": "a calculated one from the Materials Project"}, "ground_state": {"method": "r²SCAN", "program": "our DFT code", "energy_above_hull_meV_per_atom": 7, "magnetic_order": "none"}, "notes_on_the_results": {"notes": ["VASP then ran HSE06 on two of the defect's structures and on the perfect cell, with the atoms held. Those are the states that were stable in r²SCAN or might become so, and the hybrid hasn't tested any other charge. The valence-band top is the perfect cell's highest level, moved by r²SCAN's step from its k-point to the true top, and the gap of 4.7 eV is HSE06's by our DFT code. These values leave out spin–orbit coupling, which narrows the ground state's gap by 0.09 eV.", "The study in r²SCAN has these doubts. An electron traps itself beside it by 0.95 eV, and in the perfect crystal by 0.84 eV, so the defect hardly binds it, and the energy and levels at a charge of 0 aren't counted. The hybrid ran only on its structures, so a level beside a charge of 0 isn't settled here either.", "As the Fermi level rises through the gap, the defect's charge seems to go from +1 to 0. (+1/0) isn't settled, and came out 3.98 eV above the valence-band top and 0.77 eV below the conduction-band bottom. No negative state was found to be stable in the gap (but no starting structure put a second electron into the first one's distortion).", "Counting from the valence-band top, the study from r²SCAN's energies, in the same gap, has (+1/0) at 3.80 eV. That study's energy at a charge of 0 isn't plain r²SCAN's, whose self-interaction tends to spread a carrier. The trapped electron's energy is taken from its orbital, as calculated in the same structure without that carrier. Not all of that study's levels are settled.", "At a charge of +1, it has 4 La at 2.45 to 2.66 Å and 3 O at 2.69 to 2.98 Å, where O had 4 La at 2.32 to 2.49 Å and 3 O at 2.70 to 3.10 Å. At a charge of 0, with one unpaired electron and 81% of the atoms' spin on one W, it has 4 La at 2.48 to 2.66 Å and 3 O at 2.68 to 2.97 Å, where O had 4 La at 2.32 to 2.49 Å and 3 O at 2.70 to 3.10 Å.", "With self-interaction taken out, the study in r²SCAN traps an electron 0.95 eV from the conduction-band bottom, at a charge of 0. Methods can differ by half an eV or more on such a carrier, even on one structure.", "At a charge of −1 the extra electrons spread widely from each of the search's usual starting structures that settled in PBEsol, whose conduction band lies too low. A DX centre isn't ruled out.", "The remaining notes are on the crystal's structure and ground state.", "The crystal lies 7 meV per atom above another structure of this formula, one from the Materials Project in space group P2_12_12_1 too but with its atoms arranged differently."], "on_the_method": {"known_error": "Twenty donors' levels were 0.13 eV from measured ones on average, but the eight deeper than 0.1 eV were 0.3 off and the worst 1.2."}}, "run_times": {"this_property": ["Our DFT code, r²SCAN single point (72 atoms, 12 k-points): 78 s on 4 vCPUs (Intel Xeon Platinum 8259CL).", "Our DFT code, HSE06 single point with band energies (72 atoms, 4 k-points, bands at 5 k-points): 13 min on 32 vCPUs (AMD EPYC).", "Our DFT code, r²SCAN single point with band energies (72 atoms, 24 k-points, bands at 4 k-points): 2.6 min on 4 vCPUs (Intel Xeon 6975P-C).", "Our DFT code, r²SCAN DFPT Γ-point phonons, permittivity and Born charges with their ground state (72 atoms, 12 k-points, further k-points of its own for the field's response): 10 min on 16 vCPUs (AMD EPYC).", "pydefect, finite-size charge corrections, 17 runs: 2 to 4 s each on 4 vCPUs, summing to 43 s.", "Its runs, timed or not, include those on the perfect crystal, and the semilocal search for the defect's structures."]}}